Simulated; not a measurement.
{"formula": "Ba2Ca3Ga2", "space_group": "C2/m", "property": "electric field gradients and quadrupole couplings", "method": {"name": "r²SCAN", "program": "dft", "known_error": "These runs use the DFT code's usual PAW data, as the ground state did."}, "notes": ["The gradients are for atoms at rest. Vzz is the tensor's principal value of largest size. A coupling is the size of eQVzz/h, for the isotope's tabulated quadrupole moment Q (Stone, IAEA, INDC(NDS)-0833, 2021). A site's number counts its element's sites in the structure's order.", "The gradients are those of the magnetic state, whose order, uneven filling of the orbitals or slight distortion can give a site a gradient or an asymmetry that the structure's symmetry forbids. Where it makes a site's atoms differ, the largest is given. An NQR line leaves out the hyperfine field of that order, which would split it."], "caution": "Some of these results are doubtful; see the notes after them.", "structure": {"cell": {"a": 12.312, "b": 5.194, "c": 8.705, "beta": 110.38}, "sites": [["Ba", "4i", 0.3595, 0, 0.1991], ["Ca", "2a", 0, 0, 0], ["Ca", "4i", 0.141, 0, 0.4361], ["Ga", "4i", 0.3484, 0, 0.7821]], "relaxed_in": "r²SCAN", "starting_structure": "a calculated one from the Alexandria database"}, "values": {"sites": {"Ba": {"Vzz_1e21_V_per_m2": 4.93, "asymmetry": 0.71, "isotope": "137Ba", "quadrupole_coupling_size_MHz": 28.1, "highest_NQR_line_MHz": 15.2}, "Ca1": {"Vzz_1e21_V_per_m2": 5.64, "asymmetry": 0.03, "isotope": "43Ca", "quadrupole_coupling_size_MHz": 5.57, "highest_NQR_line_MHz": 1.19}, "Ca2": {"Vzz_1e21_V_per_m2": 2.36, "asymmetry": 0.02, "isotope": "43Ca", "quadrupole_coupling_size_MHz": 2.33, "highest_NQR_line_MHz": 0.5}, "Ga": {"Vzz_1e21_V_per_m2": -6.27, "asymmetry": 0.95, "Vzz_axis": "along b", "isotope": "69Ga", "quadrupole_coupling_size_MHz": 25.9, "highest_NQR_line_MHz": 14.8}}}, "ground_state": {"method": "r²SCAN", "program": "dft", "energy_above_hull_meV_per_atom": null, "magnetic_order": "antiferromagnetic"}, "notes_on_the_results": {"notes": ["At Ba, Ca1 and Ca2, a coarser mesh of k-points may change the gradient by up to a quarter, or by 0.04 × 10²¹ V/m² where it is small.", "Where the asymmetry is near 1, Vzz's sign and axis say little.", "The remaining notes are on the crystal's structure and ground state.", "DFT often gives a metal weak moments that the real one lacks, so this one's may not be real.", "We don't give the energy above the hull, which is in doubt."]}, "run_times": {"this_property": ["r²SCAN single point with electric field gradients (7 atoms, 1,536 k-points, spin-polarised): 6.5 min on 16 vCPUs (Intel Xeon).", "r²SCAN single point with electric field gradients on a coarser k-mesh as a check (7 atoms, 810 k-points, spin-polarised): 2.9 min on 16 vCPUs (Intel Xeon).", "Together these used 2.5 vCPU-hours."]}}